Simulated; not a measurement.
{"formula": "Mn2CoSn", "space_group": "Imm2", "property": "phonon-limited electrical resistivity", "method": {"name": "An attempt at harmonic phonons and their coupling to each spin's electrons by linear response in PBEsol, without spin–orbit coupling, and then at the Boltzmann equation with the spins held as they came out, whose result our own script scales to the converged plasma energies", "program": "dft"}, "notes": ["Magnons and disorder of the spins are left out. They add to the resistivity and mix the two spins' currents, the more so the nearer the ordering temperature is, which isn't calculated here.", "These numbers are for spins that are held in order, which can itself make directions differ. If the real crystal orders only below 300 K, or not at all, then at 300 K its current isn't polarised, and any disordered moments may scatter more than the phonons do.", "It's in PBEsol since the DFT code's linear response in r²SCAN doesn't take magnets.", "The remaining notes are on the crystal's structure and ground state.", "r²SCAN puts the magnetic metals Cr, Fe and Co too low in energy beside many of their compounds, so one that has been made can seem unstable, most of all where that element is among its competing phases. r²SCAN puts grey tin, the reference for Sn, about 0.1 eV per atom too far below white tin, the metal (against the real difference in Mehl et al., arXiv:2010.07168). So a metal's formation energy can be about 0.1 eV too high for each Sn atom, as our fit to measured intermetallics also finds, with a wide scatter. That changes its energy above the hull only where elemental Sn is a competing phase.", "r²SCAN can give a metal moments that are too large, or that the real one lacks, and can choose the wrong order.", "r²SCAN's large moments on Mn made several metals' volumes over 5% too large in our tests."], "caution": "Some of these results are doubtful; see the notes after them.", "structure": {"cell": {"a": 3.53, "b": 4.175, "c": 8.188}, "sites": [["Mn", "2a", 0, 0, 0], ["Mn", "2b", 0, 0.5, 0.2531], ["Co", "2a", 0, 0, 0.515], ["Sn", "2b", 0, 0.5, 0.7606]], "relaxed_in": "r²SCAN", "starting_structure": "a calculated one from the Materials Project"}, "values": {"resistivity_300K_microohm_cm": null}, "ground_state": {"method": "r²SCAN", "program": "dft", "energy_above_hull_meV_per_atom": 142, "magnetic_order": "antiferromagnetic"}, "notes_on_the_results": {"notes": ["No value is given. PBEsol loses or turns 46% of its moments, so the response would be of another state than the ground state's. Either state may be the real one.", "PBEsol relaxes it to a rather different crystal. The run's numbers follow all the same. They may be far off.", "The DFT code relaxed the crystal again in PBEsol, starting from the ground state's magnetic order, where its volume is 13.8% smaller and its cell's proportions change by 28%. The moments within its atoms' spheres are 50% below the ground state's. Linear response gave its harmonic phonons and their coupling to each spin's electrons, on a mesh that stands for a supercell 12 Å wide.", "With the spins held as they came out, the Boltzmann equation gives a perfect crystal 130 μΩ cm from phonons at 300 K, as the inverse of its mean conductivity. It is 100 along a, 114 along b and 230 along c. The mean free path, weighted by the current, is 1.86 nm. That is so short that a real crystal's resistivity would begin to saturate.", "Carriers, in PBEsol: those of each spin have a plasma energy of 1.47 eV and 0.52 states per eV per atom, with λ = 0.68 and λ_tr = 0.57. λ_tr counts each collision by how much it turns the current.", "The two spins conduct alike along every direction, so the current isn't polarised.", "By Drude's formula, the resistivity is scaled from the plasma energies on the Fermi surface's mesh to the converged ones. On half as many points along each axis of that mesh, it differs by up to 7%. For any spin that carries much of the current, the full mesh's density of states is within 3% of the converged one. The phonons' own mesh wasn't refined. At q = (0, 0.5, 0), q = (0, 0.5, 0.5), q = (0.5, 0, 0), q = (0.5, 0, 0.5), q = (0.5, 0.5, 0) and q = (0.5, 0.5, 0.5) in the reciprocal axes of the cell that is given, where a distortion would double the magnetic cell, the phonons are merely interpolated, so an instability there could be missed.", "The remaining notes are on the crystal's structure and ground state.", "The crystal's relaxation began in space group F-43m with 4 atoms in the primitive cell, and didn't keep that symmetry.", "Against the structure on which the magnetic orders were first compared, the lowest one's relaxation strains the crystal by up to 26.4% and shifts atoms by up to 0.05 Å."], "on_the_method": {"known_error": "It leaves out magnons and disorder of the spins, and in our tests it gave 0.24 to 0.79 times the measured resistivities of seven magnets that are ordered at 300 K, and Fe's current a polarisation of 21%, against 77% measured in a film (arXiv:2412.20531). Those runs had passed the checks that this one failed."}}, "run_times": {"this_property": ["PBEsol single point, 2 runs (8 atoms, spin-polarised): 8 s (80 k-points) and 32 s (810 k-points) on 4 vCPUs (AMD EPYC).", "PBEsol relaxation, 2 runs (8 atoms, spin-polarised): 9 s (392 k-points, 2 steps) and 22 s (336 k-points, 10 steps) on 16 vCPUs (AMD EPYC).", "PBEsol DFPT electron–phonon coupling with its ground state and Boltzmann resistivity (8 atoms, 486 k-points, 18-point q-mesh, 9,216-point fine k- and q-mesh, spin-polarised): 59 min on 60 vCPUs (AMD EPYC).", "Together these used 60 vCPU-hours."]}}